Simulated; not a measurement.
{"formula": "Au7Sb", "space_group": "C2/m", "property": "Bader charges", "method": {"name": "r²SCAN, with Bader's analysis of the density", "program": "our DFT code", "known_error": "In our tests on over 100 crystals, our DFT code's and VASP's mean charges of an element differed by 0.01 e in the median, and by about 0.3 e at most, in perchlorates, where our DFT code's match a calculation with all the electrons."}, "notes": ["Sites are numbered by element in the order of the structure's list, and are given only where an element's atoms differ by 0.05 e or more.", "A Bader charge is not an oxidation state: in a salt it's usually smaller, and in an alloy it also counts how the atoms share the space.", "Our own script averages the atoms' charges, and gives any maximum of the density on a bond between two like atoms of a non-metal or metalloid to those atoms.", "Electrons between the atoms, as in an electride, count as an atom's unless the density has a maximum there.", "The values leave out spin–orbit coupling."], "values": {"mean_charges_e": {"Au": -0.09, "Sb": 0.64}, "charges_of_unlike_sites_e": {"Au1": 0.0, "Au2": -0.17, "Au3": -0.03, "Au4": -0.11}, "mean_basin_volumes_Å3": {"Au": 18.4, "Sb": 19.1}}, "structure": {"cell": {"a": 9.374, "b": 3.989, "c": 8.602, "beta": 112.79}, "sites": [["Au", "2a", 0, 0, 0], ["Au", "4i", 0.2395, 0, 0.3654], ["Au", "4i", 0.2584, 0, 0.8814], ["Au", "4i", 0.5102, 0, 0.7615], ["Sb", "2c", 0, 0, 0.5]], "relaxed_in": "r²SCAN", "starting_structure": "a calculated one from the Alexandria database"}, "ground_state": {"method": "r²SCAN", "program": "our DFT code", "energy_above_hull_meV_per_atom": 71, "magnetic_order": "none"}, "run_times": {"this_property": ["Our DFT code, r²SCAN single point with Bader charges (8 atoms, 675 k-points): 14 s on 16 vCPUs (AMD EPYC)."]}}